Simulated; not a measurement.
{"material": "amorphous Ti₅₀Al₅₀", "nominal_atomic_percent": {"Al": 50, "Ti": 50}, "how_its_cells_were_made": "The learned potential PET-MAD-S 1.6 cooled 6 melts of about 100 atoms (starting temperature 1900 to 2400 K) at 61 to 230 K/ps, with its pressure corrected to DFT's, to 45% of their starting temperature, and then to 300 K in a few ps. VASP, in r²SCAN at one k-point, without spin, then relaxed each glass's atoms and volume at 0 K. So fast a quench leaves more disorder than a real glass has, and the composition may really crystallise or unmix.", "cell": "Number 1 of 6. One cell's values scatter about the glass's.", "atoms_in_the_cell": {"Al": 50, "Ti": 50}, "structure": {"method": "A learned potential's quench, relaxed in r²SCAN by VASP.", "cubic_cell_side_angstrom": 11.846, "positions_angstrom": {"Al": [[4.98, 2.15, 3.55], [9.32, 9.73, 6.31], [11.02, 4.69, 4.84], [6.35, 11.55, 0.06], [6.51, 4.12, 10.49], [5.31, 3.3, 8.08], [7.29, 7.25, 0.3], [4.99, 8.7, 0.08], [0.58, 8.04, 10.06], [2.01, 4.94, 4.42], [4.66, 11.66, 4.9], [6.54, 10.63, 7.16], [8.42, 6.04, 9.53], [5.58, 3.23, 1.1], [7.16, 9.58, 1.91], [1.24, 10.47, 10.63], [2.55, 6.41, 11.04], [11.75, 8.91, 5.5], [2.65, 0.8, 3.53], [11.83, 0.02, 3.84], [7.95, 10.27, 9.57], [9.57, 3.44, 2.25], [0.14, 3.42, 9.29], [2.66, 2.71, 8.59], [10.99, 5.67, 10.0], [3.91, 6.59, 4.76], [10.6, 2.34, 7.36], [8.8, 11.77, 4.73], [6.22, 7.83, 9.74], [0.92, 2.56, 4.31], [8.01, 7.64, 3.38], [4.71, 4.91, 2.92], [9.45, 0.79, 10.13], [0.43, 6.33, 6.3], [4.54, 5.82, 9.32], [2.87, 11.78, 9.07], [9.5, 8.03, 1.32], [2.39, 7.97, 6.7], [7.47, 2.73, 3.39], [2.72, 8.52, 3.12], [6.6, 7.0, 5.31], [3.61, 10.87, 11.52], [9.87, 6.0, 2.84], [8.08, 3.09, 6.99], [11.82, 6.67, 0.58], [4.73, 0.83, 7.6], [4.5, 9.06, 4.82], [1.16, 10.09, 7.79], [11.47, 9.43, 0.7], [11.36, 0.12, 11.72]], "Ti": [[9.59, 8.14, 10.54], [0.18, 0.71, 8.99], [0.54, 1.81, 1.72], [11.21, 11.59, 6.48], [6.99, 1.22, 9.24], [10.59, 10.29, 9.21], [2.43, 6.04, 1.88], [3.51, 2.64, 5.76], [3.32, 8.6, 9.47], [2.25, 8.57, 0.58], [6.64, 1.38, 5.65], [5.65, 4.28, 5.41], [9.24, 5.22, 0.19], [6.87, 0.21, 2.78], [9.78, 0.65, 2.05], [5.35, 7.56, 2.6], [1.78, 0.8, 6.51], [3.39, 5.11, 6.93], [10.0, 5.07, 7.32], [1.67, 11.05, 1.65], [4.09, 1.02, 1.22], [5.01, 7.73, 7.32], [1.11, 4.2, 11.72], [10.66, 2.7, 11.75], [8.79, 0.34, 7.48], [1.58, 5.74, 8.69], [8.99, 10.58, 0.24], [3.81, 10.21, 7.11], [0.34, 7.4, 3.27], [7.96, 2.19, 0.24], [2.01, 10.38, 4.93], [10.03, 2.2, 4.72], [7.02, 9.79, 4.7], [7.94, 8.04, 7.71], [6.87, 5.5, 7.51], [7.25, 5.24, 2.14], [1.0, 3.65, 6.71], [1.95, 1.47, 11.19], [8.3, 4.83, 4.88], [3.58, 3.81, 10.99], [10.76, 7.86, 7.97], [9.69, 7.19, 5.49], [0.22, 4.52, 2.32], [2.77, 3.25, 2.12], [9.01, 3.35, 9.55], [4.51, 10.4, 2.34], [5.29, 10.55, 9.44], [4.85, 1.61, 10.46], [4.95, 5.89, 0.4], [9.95, 9.7, 3.42]]}}, "density": {"method": "The volume that VASP's r²SCAN gave after the learned potential's quench.", "known_error": "Against 31 measured amorphous metals it was 3% high on average, and its root-mean-square error in a change was 9%.", "g_per_cm3": 3.74}, "resistivity": {"method": "Calculated by the Kubo–Greenwood formula, in r²SCAN without spin, by our plane-wave PAW DFT code, at 500 eV on a shifted 3×3×3 mesh. The formula's delta function is broadened to a half-width of 0.1 eV at 1/e of its height. The conductivity is averaged over the axes. The structure is VASP's relaxed one, with no thermal motion, so the temperature enters only by the Fermi function. Spin–orbit coupling, localisation beyond the cell, and a real sample's impurities, voids and surfaces are left out.", "known_error": "It narrowly missed our bar on 93 measured amorphous metals with under 40% of Mn, Fe and Co. It was about 10% low on average, and the root-mean-square error of the logarithm was 26% (32% among films), against 53% for one constant. By a split made afterwards, the 71 that are based on transition metals give 21% against 28%, with 83% of clearly different pairs in the right order, where our bar is 85%. All ten that measure over 300 µΩ cm came out at 0.4 to 0.7 of that. Only one of the 93 held nitrogen, and none was a boride or phosphide of an early transition metal.", "cautions": ["Some of these results are doubtful; see the notes after them."], "at_300_k_microohm_cm": 222.0, "at_other_broadenings_microohm_cm": {"0.05 eV": 247.0, "0.2 eV": 210.0, "0.4 eV": 192.0}, "notes_on_the_results": {"cautions": ["In this cell, the program found no broadening at which the conductivity is level at 300 K.", "The ten checked alloys that were calculated at over 200 µΩ cm came out at 0.5 to 1.4 of their measured values, and mostly too low."]}}, "density_of_states": {"method": "Our sums over the same levels, in r²SCAN without spin, by our plane-wave PAW DFT code, each broadened by exp(−x²/s²) with s = 0.15 eV, and counting both spins.", "known_error": "It wasn't checked against measurements. A measured Sommerfeld coefficient is larger than the bare one, by the electrons' coupling to vibrations and spins.", "at_the_fermi_level_per_ev_and_atom": 0.76}, "run_times": ["r²SCAN ground state and Kubo–Greenwood sums in our DFT code (100 atoms): 156 s on 16 vCPUs (AMD EPYC)."]}